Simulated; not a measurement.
{"formula": "CaFeTi(PO4)3", "space_group": "R3c", "property": "lattice thermal conductivity", "of": {"temperature_K": 600}, "method": {"name": "the phonons' Boltzmann equation with three-phonon, four-phonon and isotope scattering but none by spins, and wave-like tunnelling between branches, on forces from r²SCAN+U", "program": "The DFT code, phono3py 4.13 and FourPhonon 1.3, with our own scripts for the force constants", "known_error": "In our tests near 300 K, some in PBEsol, crystals that were too anharmonic for this method or had imaginary modes came out at 0.3 to 4 times the measured value."}, "notes": ["The crystal is taken as perfectly ordered, and any mixing of its elements on one kind of site, as in a solid solution, would usually lower the conductivity, and greatly if their masses differ widely.", "The forces are those of the antiferromagnetic state that was calculated, at 0 K. Heat that the spins carry is left out, and so is their scattering of phonons. That scattering would lower the lattice's part, above all where the spins are disordered. In our test at 300 K, MnF₂, MnO and MnTe, and NiO and Fe₂O₃ with a U, came out at 0.7 to 1.4 times their measured conductivities, but Cr₂O₃ at 3.4 times.", "An element's sites are numbered in the order in which the structure lists them.", "Wavevectors q are in the reciprocal axes of the conventional cell.", "The remaining notes are on the crystal's structure and ground state.", "In our tests on oxides, the gap in r²SCAN with a U missed measured ones by 0.5 eV on average, and was about as often too wide as too narrow.", "r²SCAN+U can choose the wrong magnetic order, or give one to a crystal that really has none."], "caution": "Some of these results are doubtful; see the notes after them.", "values": {"conductivity_W_per_m_K": null}, "structure": {"cell": {"a": 8.578, "c": 21.729}, "sites": [["Ca", "6a", 0, 0, 0], ["Fe", "6a", 0, 0, 0.145], ["Ti", "6a", 0, 0, 0.3508], ["P", "18b", 0.043, 0.375, 0.4137], ["O", "18b", 0.0099, 0.1995, 0.6891], ["O", "18b", 0.0288, 0.1879, 0.4143], ["O", "18b", 0.1524, 0.4721, 0.4722], ["O", "18b", 0.1631, 0.4791, 0.7487]], "relaxed_in": "r²SCAN+U (U = 2.5 eV on Fe and 1.4 eV on Ti)", "starting_structure": "a calculated one from the Materials Project"}, "ground_state": {"method": "r²SCAN+U", "program": "dft", "energy_above_hull_meV_per_atom": 0, "magnetic_order": "antiferromagnetic"}, "notes_on_the_results": {"notes": ["The conductivity isn't settled, since at 600 K the calculated widths of its phonons are on average 10.0% of their frequencies, and we trust this perturbation theory only up to 8%. Without four-phonon scattering, whose calculated rates are unsure once they are so high, the mean width would be 5.3%. The fitted force constants give no imaginary phonon.", "The solution itself came to 1.43 W/(m K), as a mean over directions. That and the figures below may be far off, and count as no values. In our tests, crystals that were too anharmonic mostly came out at 0.4 to 0.9 times their measured conductivities, but CuI at 4 times. The force constants were fitted to the forces in 48 randomly displaced supercells, with Born charges found by perturbation theory with PBEsol+U, on the crystal as relaxed in that, with a U of 3.5 eV on Fe.", "By direction, the solution came to 1.49 W/(m K) in the plane of a and b, and 1.33 along c.", "The heat capacity is 2.80 MJ/(m³ K). In displacements as large as classical thermal motion's, the cubic forces are 18% of the harmonic ones. The strongest bonds set that figure, which says little of a loosely held atom. Over all the modes, most of which carry little heat, the phonons' widths are on average 10.0% of their frequencies, and would be 5.3% without four-phonon scattering. Four-phonon collisions make 40% of the scattering of those that carry the heat.", "Half of the heat is carried by phonons below 101 cm⁻¹, and nine tenths below 393, in a spectrum that reaches 1244 and whose widest gap runs from 679 to 926. Half is carried by free paths of over 1.00 nm, in modes that hold 1.9% of the heat capacity. Half is carried by phonons that are faster than 2.5 km/s, and half by those that live longer than 0.43 ps. These medians follow whichever modes still carry the heat, so more scattering can raise them.", "By frequency, in steps of 100 cm⁻¹ from zero, the shares of the heat are 50, 27, 8, 7, 3 and 2%, with 4% above 600. By branch, counted from the lowest at each wavevector, the first 6 carry 12, 30, 2, 2, 1 and 2%, and the other 102 together 52%.", "These are the 8 modes with the largest shares of the heat on this mesh of 225 wavevectors, each with its number of equivalent wavevectors, its frequency, speed and lifetime, and their joint share: branch 2 at q = (0, 1/5, 1/3), ×6, 43 cm⁻¹, 3.9 km/s, 5.8 ps, 9.1%; branch 2 at q = (1/5, 0, 0), ×6, 40 cm⁻¹, 4.3 km/s, 3.2 ps, 7.5%; branch 2 at q = (1/5, 0, 1/3), ×6, 46 cm⁻¹, 4.1 km/s, 3.2 ps, 5.5%; branch 1 at q = (1/5, 0, 1/3), ×6, 45 cm⁻¹, 4.1 km/s, 2.0 ps, 3.5%; branch 1 at q = (1/5, 0, 0), ×6, 38 cm⁻¹, 4.0 km/s, 1.2 ps, 2.5%; branch 2 at q = (1/5, 0, 2/3), ×6, 56 cm⁻¹, 3.4 km/s, 2.0 ps, 1.8%; branch 1 at q = (0, 0, 1/3), ×2, 21 cm⁻¹, 4.0 km/s, 4.6 ps, 1.6%; branch 2 at q = (0, 0, 1/3), ×2, 21 cm⁻¹, 4.0 km/s, 4.6 ps, 1.6%. The modes nearest Γ also stand for the longer waves that the mesh misses, so their shares, and those of the lowest frequencies, depend on the mesh. The four-phonon rates are sampled at random, so the lifetime and share of a mode that is scattered mostly that way can be far off.", "It would be 37% higher without four-phonon scattering, the same with one isotope of each element, and the same by relaxation times. Tunnelling between modes gives 72% of it, or 1.0 W/(m K), which is left out of the shares of the heat above. Our own correction for the longest sound waves, which phono3py's mesh samples poorly, gives 4% of the conductivity. In grains of 100 nm, whose walls scatter every phonon, it is 1.41 W/(m K), or 99% as much. That includes 1.0 W/(m K) of tunnelling, which was calculated again with the walls' scattering added to the modes' widths. Of the heat in those grains, tunnelling aside, half is carried below 109 cm⁻¹ and nine tenths below 397, and the lowest three branches carry 40%. With tunnelling, the conductivity within such a grain is 1.46 W/(m K) along a, 1.46 along b and 1.31 along c. Tunnelling isn't calculated again for the mean values without four-phonon scattering and with one isotope of each element, but is held at 1.0 W/(m K).", "By the fitted force constants, the lowest optical mode at Γ is 53 cm⁻¹, moving the atoms mostly perpendicular to c, with 100% of its kinetic energy on O (38% on O4 and 32% on O2); and the lowest mode of the waves that double the cell, at q = (0, 1/2, 1), is 54 cm⁻¹, with 63% of its kinetic energy on O (33% on O1 and 16% on O3), 20% on Ca and 12% on Fe. A mode can be low because its atoms are heavy, so these shares needn't show which atom is held most loosely.", "At 600 K its phonons are strongly damped. Heat then also shifts their frequencies, which is left out, and can change the value by a third or more.", "A separate calculation of its harmonic spectrum, by frozen waves, found no imaginary mode at its own wavevectors."]}, "run_times": {"this_property": ["Drawing of randomly displaced supercells: 4 s on 4 vCPUs (AMD EPYC).", "r²SCAN+U single point, 52 runs (spin-polarised): from 14 s (108 atoms, 2 k-points) to 90 s (180 atoms, 4 k-points) on 16 vCPUs, summing to 39 min.", "PBEsol+U single point (36 atoms, 3×3×3 k-mesh, spin-polarised): 34 s on 4 vCPUs (AMD EPYC).", "PBEsol+U single point (36 atoms, 108 k-points, spin-polarised): 29 s on 16 vCPUs (AMD EPYC).", "PBEsol+U relaxation (36 atoms, 3×3×3 k-mesh, spin-polarised, 6 steps): 24 s on 16 vCPUs (AMD EPYC).", "PBEsol+U single point with band energies, 2 runs (36 atoms, 108 k-points, spin-polarised): 33 s (bands at 3 k-points) and 42 s (bands at 43 k-points) on 16 vCPUs (AMD EPYC).", "PBEsol+U DFPT permittivity and Born charges with their ground state (36 atoms, 50 k-points, further k-points of its own for the field's response, spin-polarised): 1.7 min on 16 vCPUs (AMD EPYC).", "phono3py and FourPhonon, phonon Boltzmann transport with three-phonon scattering and randomly sampled four-phonon processes, after a fit of force constants to given forces (36 atoms, 225 three-phonon q-points): 10 min on 16 vCPUs (AMD EPYC).", "Together these used 14 vCPU-hours."]}}